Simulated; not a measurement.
{"formula": "Zr8CuAl2", "space_group": "P4/mmm", "property": "Bader charges", "method": {"name": "r²SCAN, with Bader's analysis of the density", "program": "our DFT code", "known_error": "In our tests on over 100 crystals, our DFT code's and VASP's mean charges of an element differed by 0.01 e in the median, and by about 0.3 e at most, in perchlorates, where our DFT code's match a calculation with all the electrons."}, "notes": ["Sites are numbered by element in the order of the structure's list, and are given only where an element's atoms differ by 0.05 e or more.", "A Bader charge is not an oxidation state: in a salt it's usually smaller, and in an alloy it also counts how the atoms share the space.", "Our own script averages the atoms' charges, and gives any maximum of the density on a bond between two like atoms of a non-metal or metalloid to those atoms.", "Electrons between the atoms, as in an electride, count as an atom's unless the density has a maximum there."], "values": {"mean_charges_e": {"Zr": 0.52, "Cu": -1.82, "Al": -1.15}, "charges_of_unlike_sites_e": {"Zr1": 0.37, "Zr2": 0.39, "Zr3": 0.65}, "mean_basin_volumes_Å3": {"Zr": 20.0, "Cu": 24.6, "Al": 23.6}}, "structure": {"cell": {"a": 4.357, "c": 12.21}, "sites": [["Zr", "2e", 0, 0.5, 0.5], ["Zr", "2g", 0, 0, 0.3192], ["Zr", "4i", 0, 0.5, 0.1411], ["Cu", "1c", 0.5, 0.5, 0], ["Al", "2h", 0.5, 0.5, 0.3158]], "relaxed_in": "r²SCAN", "starting_structure": "a calculated one from the Alexandria database"}, "ground_state": {"method": "r²SCAN", "program": "our DFT code", "energy_above_hull_meV_per_atom": 93, "magnetic_order": "none"}, "run_times": {"this_property": ["Our DFT code, r²SCAN single point with Bader charges (11 atoms, 384 k-points): 53 s on 4 vCPUs (Intel Xeon)."]}}